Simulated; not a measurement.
{"formula": "Cs2AgTaS4", "space_group": "Fddd", "property": "spin–orbit splittings at the band edges", "method": {"name": "r²SCAN with spin–orbit coupling", "program": "dft", "known_error": "In our tests on 11 semiconductors with no atom heavier than tellurium, r²SCAN's split-off energies were typically 5% under the measured ones (in Carrier and Wei, arXiv:cond-mat/0403409), while its gaps are usually too narrow, and its spin splittings have had only one test against measurement (Sakano et al., arXiv:1205.3005)."}, "notes": ["The bands, and so the gap, were made self-consistent with spin–orbit coupling, with no atom moved.", "The crystal has an inversion, which with time reversal keeps every level twofold, so no band's spins are split.", "Coordinates of k are in the reciprocal axes of the conventional cell.", "The remaining notes are on the crystal's structure and ground state.", "r²SCAN+rVV10 puts Cu's and Ag's filled d levels too high, so such a compound's gap is typically 0.6 to 1.1 eV too narrow, and can close."], "values": {"r²SCAN_gap_without_the_coupling_eV": 2.87, "r²SCAN_gap_with_the_coupling_eV": 2.83, "valence_top_at": "near k = (0.51, 0, 0.1)", "conduction_bottom_at": "near k = (0, 0.75, 0)", "valence_spin_splitting_meV": 0, "valence_spin_splitting_coefficient_α_eV_Å": 0, "conduction_spin_splitting_meV": 0, "conduction_spin_splitting_coefficient_α_eV_Å": 0}, "structure": {"origin_choice": 2, "cell": {"a": 5.954, "b": 14.031, "c": 24.372}, "sites": [["Cs", "16g", 0.125, 0.125, 0.4452], ["Ag", "8a", 0.125, 0.125, 0.125], ["Ta", "8b", 0.125, 0.125, 0.625], ["S", "32h", 0.0907, 0.2789, 0.9297]], "relaxed_in": "r²SCAN+rVV10", "starting_structure": "a measured one from the Crystallography Open Database"}, "ground_state": {"method": "r²SCAN+rVV10", "program": "dft", "energy_above_hull_meV_per_atom": 0, "magnetic_order": "none"}, "notes_on_the_results": {"notes": ["Without the coupling, neither edge is a threefold level that lies clear of the other bands, so no split-off energy is given."]}, "run_times": {"this_property": ["r²SCAN single point, 2 runs (16 atoms): 13 s (20 k-points) and 31 s (80 k-points) on 4 vCPUs (AMD EPYC).", "r²SCAN single point with band energies, 3 runs (16 atoms, 20 k-points): from 12 s (bands at 45 k-points) to 12 s (bands at 52 k-points) on 16 vCPUs (AMD EPYC), summing to 36 s.", "r²SCAN+SOC single point with band energies (16 atoms, 20 k-points, with a search for the band edges over many further k-points): 28 s on 16 vCPUs (AMD EPYC).", "Together these used 20 vCPU-minutes."]}}